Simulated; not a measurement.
{"formula": "Sr3Pd2As4", "space_group": "C2/m", "property": "relaxed structure and formation energy", "method": {"name": "r²SCAN", "program": "dft", "known_error": "On compounds other than oxides and halides in our tests, it missed measured formation enthalpies by 0.06 eV per atom and volumes by 1.6% on average. Its competing phases and elements may have used any of our builds. Put on one zero, their energies agreed within 0.13 meV per atom in nine of ten, but about one magnetic run in fifty ended in another state."}, "notes": ["A learned potential took the relaxation's first steps, and DFT finished it. No distortion of lower symmetry was looked for, except any that an order of spins or orbitals brings, so the crystal may be unstable against one.", "The hull is built from a list of measured and predicted phases of these elements, in the same method. Most of those were relaxed by a learned potential and then loosely by DFT, which in a few left the potential's cell as it was.", "In our tests the cohesive energies of 22 transition metals missed by 0.4 eV per atom on average, and a compound carries its elements' errors in proportion.", "The states at the Fermi level are averaged over about 0.1 eV.", "A label such as Sr1 counts that element's sites, in the structure's order.", "The formation energy is relative to fcc Sr (ferromagnetic in r²SCAN, unlike the real metal; the moments lower that metal by about 8 meV per Sr atom), fcc Pd (ferromagnetic in r²SCAN, unlike the real metal; the moments lower that metal by about 10 meV per Pd atom) and black As (not its usual form).", "Our list of phases has no other structure of this formula, so none was compared."], "values": {"formation_energy_eV_per_atom": -1.046, "energy_above_hull_meV_per_atom": 7, "cohesive_energy_eV_per_atom": 3.83, "band_gap_eV": 0.0, "states_at_fermi_level_per_eV_per_atom": 0.43, "unenhanced_sommerfeld_coefficient_mJ_per_K2_per_mol_of_atoms": 1.01, "density_g_per_cm3": 5.98, "volume_Å3_per_atom": 23.93, "magnetic_order": "none", "dimensions_of_bonding": 3, "is_polar": false, "nearest_neighbours_Å": {"Pd–As": 2.44, "Sr–Pd": 3.24, "Sr–As": 3.25}, "neighbours": {"Sr1": "8 As (2 at 3.25, 2 at 3.32 and 4 at 3.35 Å)", "Sr2": "4 Pd (1 at 3.24, 1 at 3.25 and 2 at 3.40 Å) and 8 As at 3.30 to 3.36 Å", "Pd": "3 As (1 at 2.44 and 2 at 2.50 Å) and 6 Sr at 3.24 to 3.40 Å [PdAs₃ trigonal plane]", "As1": "2 Pd at 2.50 Å, 1 As at 2.53 Å and 6 Sr at 3.25 to 3.36 Å", "As2": "1 Pd at 2.44 Å, 2 As at 2.57 Å and 6 Sr at 3.32 to 3.36 Å"}, "lowest_mixture_of_other_formulas": [{"formula": "Sr2Pd3As3", "space_group": "Immm", "share_of_atoms": 0.593, "formation_energy_eV_per_atom": -0.951, "structure_is_by_analogy": true}, {"formula": "Sr3As4", "space_group": "Fdd2", "share_of_atoms": 0.259, "formation_energy_eV_per_atom": -1.151, "structure_is_from": "the Materials Project"}, {"formula": "SrAs", "space_group": "P-62m", "share_of_atoms": 0.148, "formation_energy_eV_per_atom": -1.291, "structure_is_from": "the Materials Project"}], "energy_above_that_mixture_meV_per_atom": 7}, "structure": {"cell": {"a": 11.474, "b": 4.443, "c": 8.546, "beta": 98.69}, "sites": [["Sr", "2a", 0, 0, 0], ["Sr", "4i", 0.3368, 0, 0.3346], ["Pd", "4i", 0.3896, 0, 0.7185], ["As", "4i", 0.0572, 0, 0.3846], ["As", "4i", 0.2792, 0, 0.941]], "relaxed_in": "r²SCAN", "before_relaxation": {"source": "a calculated one from the Alexandria database", "space_group": "C2/m", "cell": {"a": 11.561, "b": 4.472, "c": 8.611, "beta": 98.65}, "sites": [["Sr", "2a", 0, 0, 0], ["Sr", "4i", 0.3364, 0, 0.3353], ["Pd", "4i", 0.3902, 0, 0.718], ["As", "4i", 0.0569, 0, 0.3837], ["As", "4i", 0.279, 0, 0.9406]]}}, "notes_on_the_results": {"notes": ["Through its 8 As, Sr1 shares faces with 6 Sr, edges with 6 Sr and 4 Pd, and corners with 8 Sr and 2 Pd. Through its 8 As, Sr2 shares faces with 6 Sr, edges with 6 Sr and 4 Pd, and corners with 8 Sr and 5 Pd. Through its 3 As, Pd shares edges with 6 Sr, and corners with 6 Sr and 2 Pd (Pd–As–Pd 125°).", "The relaxed crystal is itself among the listed phases, one from Alexandria.", "No lower state came from starting with parallel or opposed spins."]}, "run_times": {"relaxation_and_ground_state": ["The learned potential PET-MAD, first guess at the structure, which DFT may not use (9 atoms): 14 s on 4 vCPUs (AMD EPYC).", "r²SCAN single point, 3 runs (9 atoms): from 12 s (162 k-points, light settings) to 19 s (50 k-points, spin-polarised) on 4 vCPUs (AMD EPYC), summing to 43 s.", "r²SCAN single point, 8 runs: from 8 s (9 atoms, 162 k-points, spin-polarised, light settings) to 22 s (18 atoms, 96 k-points, spin-polarised, light settings) on 16 vCPUs (AMD EPYC), summing to 1.9 min.", "r²SCAN relaxation (9 atoms, 200 k-points, 6 steps): 16 s on 16 vCPUs (AMD EPYC).", "r²SCAN single point with band energies (9 atoms, 225 k-points, bands at 315 k-points): 19 s on 16 vCPUs (AMD EPYC).", "Together these used 43 vCPU-minutes."]}}